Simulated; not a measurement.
{"formula": "MgMnN2", "space_group": "R-3m", "property": "electric field gradients and quadrupole couplings", "method": {"name": "r²SCAN", "program": "dft", "known_error": "In our tests on 74 crystals, none a known magnet or with a U, 83 quadrupole couplings lay typically 10% from the measured ones, but small ones can be far off, and in four salts with nearly degenerate d orbitals Fe's Mössbauer splittings were mostly 1.6 to 3 times too large."}, "notes": ["The gradients are for atoms at rest. Vzz is the tensor's principal value of largest size. A coupling is the size of eQVzz/h, for the isotope's tabulated quadrupole moment Q (Stone, IAEA, INDC(NDS)-0833, 2021).", "The gradients are those of the magnetic state, whose order, uneven filling of the orbitals or slight distortion can give a site a gradient or an asymmetry that the structure's symmetry forbids. Where it makes a site's atoms differ, the largest is given. An NQR line leaves out the hyperfine field of that order, which would split it.", "The remaining notes are on the crystal's structure and ground state.", "r²SCAN can choose the wrong magnetic order, or give one to a crystal that really has none."], "caution": "The crystal's structure or ground state is in some doubt; see the notes after the results.", "structure": {"cell": {"a": 2.92, "c": 14.7}, "sites": [["Mg", "3a", 0, 0, 0], ["Mn", "3b", 0, 0, 0.5], ["N", "6c", 0, 0, 0.2413]], "relaxed_in": "r²SCAN", "starting_structure": "a calculated one from the Materials Project"}, "values": {"sites": {"Mg": {"Vzz_1e21_V_per_m2": -0.22, "asymmetry": 0.03, "isotope": "25Mg", "quadrupole_coupling_size_MHz": 1.04, "highest_NQR_line_MHz": 0.313}, "Mn": {"Vzz_1e21_V_per_m2": -0.37, "asymmetry": 0.64, "Vzz_axis": "at 50° to its shortest bond (to N)", "isotope": "55Mn", "quadrupole_coupling_size_MHz": 2.97, "highest_NQR_line_MHz": 0.834}, "N": {"Vzz_1e21_V_per_m2": -0.79, "asymmetry": 0.11, "isotope": "14N", "quadrupole_coupling_size_MHz": 0.39, "highest_NQR_line_MHz": 0.303}}}, "ground_state": {"method": "r²SCAN", "program": "dft", "energy_above_hull_meV_per_atom": 0, "magnetic_order": "antiferromagnetic"}, "notes_on_the_results": {"notes": ["By Löwdin's projections, Mn's d orbitals hold 5.24 electrons, and dxy + dx²−y² − (dxz + dyz)/2 − dz² is −0.04, with z along the axis of Vzz. These counts move charge from anions to cations, so they compare only between sites with like neighbours, and to about 0.03 electron. A positive imbalance makes Vzz more positive, but uneven p orbitals, which aren't counted, often outweigh it.", "The remaining notes are on the crystal's structure and ground state.", "A non-collinear magnetic order, of which none was calculated, is likely to be lower.", "In its magnetic order, a distortion strains the crystal by up to 0.2% and shifts atoms by up to 0.02 Å, which is averaged out in the structure that is given.", "Without a U, the gap in r²SCAN of a compound with moments on an open d shell can be several times too narrow."]}, "run_times": {"this_property": ["r²SCAN single point with electric field gradients (16 atoms, 400 k-points, spin-polarised): 25 s on 16 vCPUs (AMD EPYC).", "r²SCAN single point (16 atoms, 400 k-points, spin-polarised): 40 s on 16 vCPUs (AMD EPYC).", "Together these used 17 vCPU-minutes."]}}